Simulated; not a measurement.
{"formula": "CsF", "space_group": "Fm-3m", "property": "relaxed structure and ground state", "method": {"name": "r²SCAN+D4", "program": "dft", "in_general": "The crystal is relaxed with density functional theory in a plane-wave PAW code, using r²SCAN+D4, with spin. That is r²SCAN, a meta-GGA functional, with the D4 correction for dispersion forces. DFT starts from a learned potential's guess (PET-MAD or PET-OMat) where that lies near the starting structure, and from the starting structure too where the guess goes far. A few collinear magnetic orders are tried wherever a moment survives, and the relaxation keeps the starting symmetry unless such an order lowers it. All this is at 0 K, for perfectly ordered crystals, without zero-point energy, spin–orbit coupling or a Hubbard U. D4 adds an attraction between pairs of atoms, whose strength goes by their elements, their numbers of neighbours and their estimated charges, and a term for triples. For many elements the pairs' strength can change abruptly with the number of neighbours, which put steps of up to 40 meV per atom in the energies of their measured crystals as we scaled the cells. Such steps turned up with Be, Na, Mg, K, Ca, Cr, Mn, Fe, Co, Ni, Rb, Sr, Tc, Ru, Pd, In, Sn, Cs, Ba, Eu, Re, Os, Tl and Pb, though seldom with some of them. Smaller ones, of up to about 7 meV per atom, also turned up with some of the other elements, most often Mo and W."}, "notes": ["The dispersion term of r²SCAN+D4 can change abruptly with an atom's number of neighbours. As we scaled measured crystals' cells, this put steps of up to 5 meV per atom in the energies of some with Cs. We didn't check this crystal or its elements' references for such a step. One could make its cell and energy wrong."], "structure": {"cell": {"a": 5.996}, "sites": [["Cs", "4a", 0, 0, 0], ["F", "4b", 0.5, 0.5, 0.5]], "relaxed_in": "r²SCAN+D4", "starting_structure": "a measured one from the Crystallography Open Database", "before_relaxation": {"space_group": "Fm-3m", "cell": {"a": 6.008}, "sites": [["Cs", "4a", 0, 0, 0], ["F", "4b", 0.5, 0.5, 0.5]]}}, "values": {"volume_Å3_per_atom": 26.95, "density_g_per_cm3": 4.68, "formation_energy_eV_per_atom": -2.881, "band_gap_eV": 6.17, "least_direct_gap_eV": 6.22, "magnetic_order": "none"}, "measured": ["Measured at an unlisted temperature: a = 6.008 Å (Wyckoff, Crystal Structures, volume 1, 1963; COD 9008621). The relaxed volume is 0.6% smaller."], "notes_on_the_results": {"notes": ["Relaxed CsF: space group Fm-3m, 2 atoms in the primitive cell, 26.95 Å³ per atom, 4.68 g/cm³", "Neighbours: Cs has 6 F at 3.00 Å [CsF₆ octahedron]. F has 6 Cs at 3.00 Å.", "Formation energy: −2.881 eV per atom, from bcc Cs (space group Im-3m) and F₂ molecules.", "Magnetism: no moments survive from a start with parallel spins.", "Band gap (r²SCAN+D4): 6.17 eV, indirect, from X to Γ. The least direct gap is 6.22 eV, at X."]}, "run_times": {"this_calculation": ["r²SCAN+D4 single point, 2 runs (2 atoms): 2 s (6×6×6 k-mesh, spin-polarised) and 3 s (9×9×9 k-mesh) on 4 vCPUs (Intel Xeon).", "r²SCAN+D4 relaxation (2 atoms, 6×6×6 k-mesh, 4 steps): 7 s on 4 vCPUs (Intel Xeon).", "r²SCAN+D4 single point with band energies, 2 runs (2 atoms, 6×6×6 k-mesh): 2 s (bands at 46 k-points) and 2 s (bands at 6 k-points) on 4 vCPUs.", "Together these used 64 vCPU-seconds."]}}